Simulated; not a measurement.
{"formula": "BaCrWO6", "space_group": "C2", "property": "electric field gradients and quadrupole couplings", "method": {"name": "r²SCAN+U (U = 1 eV on Cr and 3 eV on W)", "program": "dft", "known_error": "In our tests on 74 crystals, none a known magnet or with a U, 83 quadrupole couplings lay typically 10% from the measured ones, but small ones can be far off, and in four salts with nearly degenerate d orbitals Fe's Mössbauer splittings were mostly 1.6 to 3 times too large."}, "notes": ["The gradients are for atoms at rest. Vzz is the tensor's principal value of largest size. A coupling is the size of eQVzz/h, for the isotope's tabulated quadrupole moment Q (Stone, IAEA, INDC(NDS)-0833, 2021). A site's number counts its element's sites in the structure's order.", "Spin–orbit coupling is left out, which can move the gradients at and beside W. In our tests it moved some heavy elements' by next to nothing, and Bi's in Bi₂Se₃ by over half.", "We haven't compared a gradient at W with measurement, so the known error doesn't cover it.", "The gradients are those of the magnetic state, whose order, uneven filling of the orbitals or slight distortion can give a site a gradient or an asymmetry that the structure's symmetry forbids. Where it makes a site's atoms differ, the largest is given. An NQR line leaves out the hyperfine field of that order, which would split it.", "The remaining notes are on the crystal's structure and ground state.", "In our tests on oxides, the gap in r²SCAN with a U missed measured ones by 0.5 eV on average, and was about as often too wide as too narrow.", "r²SCAN+U can choose the wrong magnetic order, or give one to a crystal that really has none."], "caution": "Some of these results are doubtful; see the notes after them.", "structure": {"cell": {"a": 5.071, "b": 9.101, "c": 5.675, "beta": 91.91}, "sites": [["Ba", "2a", 0, 0, 0], ["Cr", "2b", 0, 0.3421, 0.5], ["W", "2b", 0, 0.6665, 0.5], ["O", "4c", 0.1067, 0.5013, 0.3127], ["O", "4c", 0.2029, 0.2045, 0.3014], ["O", "4c", 0.2052, 0.7966, 0.3066]], "relaxed_in": "r²SCAN+U (U = 1 eV on Cr and 3 eV on W)", "starting_structure": "a calculated one from the Alexandria database"}, "values": {"sites": {"Ba": {"Vzz_1e21_V_per_m2": -5.81, "asymmetry": 0.63, "isotope": "137Ba", "quadrupole_coupling_size_MHz": 33.2, "highest_NQR_line_MHz": 17.6}, "Cr": {"Vzz_1e21_V_per_m2": -7.81, "asymmetry": 0.25, "isotope": "53Cr", "quadrupole_coupling_size_MHz": 28.3, "highest_NQR_line_MHz": 14.3}, "W": {"Vzz_1e21_V_per_m2": -16.0, "asymmetry": 0.07}, "O1": {"Vzz_1e21_V_per_m2": 1.81, "asymmetry": 0.88, "Vzz_axis": "at 21° to its shortest bond (to Cr)", "isotope": "17O", "quadrupole_coupling_size_MHz": 1.12, "highest_NQR_line_MHz": 0.301}, "O2": {"Vzz_1e21_V_per_m2": -2.77, "asymmetry": 0.59, "Vzz_axis": "at 39° to its shortest bond (to W)", "isotope": "17O", "quadrupole_coupling_size_MHz": 1.72, "highest_NQR_line_MHz": 0.487}, "O3": {"Vzz_1e21_V_per_m2": -3.51, "asymmetry": 0.61, "Vzz_axis": "at 81° to its shortest bond (to Cr)", "isotope": "17O", "quadrupole_coupling_size_MHz": 2.17, "highest_NQR_line_MHz": 0.613}}}, "ground_state": {"method": "r²SCAN+U", "program": "dft", "energy_above_hull_meV_per_atom": 87, "magnetic_order": "ferromagnetic", "kind_of_order_is_decided_in_this_method": false}, "notes_on_the_results": {"notes": ["By Löwdin's projections, O1's p orbital along the axis of Vzz holds 1.61 electrons, and the two across it 1.65 each on average; O2's p orbital along the axis of Vzz holds 1.69 electrons, and the two across it 1.62 each on average; O3's p orbital along the axis of Vzz holds 1.70 electrons, and the two across it 1.60 each on average. These counts move charge from anions to cations, so they compare only between sites with like neighbours, and to about 0.03 electron. In our tests an imbalance of under 0.2 electron followed the gradient poorly.", "Where the asymmetry is near 1, Vzz's sign and axis say little.", "The remaining notes are on the crystal's structure and ground state.", "The magnetic order is undecided, since the lowest states are too close to rank with confidence.", "The electrons with a U may settle in several states, and this is the lowest that a search found in this cell."]}, "run_times": {"this_property": ["r²SCAN+U single point with electric field gradients (9 atoms, 320 k-points, spin-polarised): 25 s on 16 vCPUs (AMD EPYC).", "r²SCAN+U single point (9 atoms, 320 k-points, spin-polarised): 34 s on 16 vCPUs (AMD EPYC).", "Together these used 16 vCPU-minutes."]}}